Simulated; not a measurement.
{"formula": "Ca4Ni2Zn3", "space_group": "C2/m", "property": "surface energy and work function", "of": {"face": "(0 0 1)", "termination": "Ca, with Zn at 0.83 Å beneath it as cut"}, "method": {"name": "r²SCAN on a slab", "program": "dft", "known_error": "In our r²SCAN tests, work functions were 0.2 eV too low on average and up to 0.7 (37 faces of 16 crystals), and five elements' mean surface energies within 21% of measurement; compounds' are untested."}, "notes": ["The surface stress is rough: in our test on one face of a metal, it went from 0.8 to 1.9 N/m with the mesh and the thickness.", "The slab is bare and stoichiometric. A learned potential (PET-OMat) chose its cut and starting positions, from which r²SCAN relaxed it. A reconstruction may have been missed, and no other thickness was tried."], "values": {"surface_energy_J_per_m2": 0.55, "work_function_eV": 2.93, "tensile_surface_stress_averaged_over_directions_N_per_m": -0.2, "outer_atoms_move_out_from_slab_middle_A": {"Ca": 0.01}}, "structure": {"cell": {"a": 15.442, "b": 3.921, "c": 7.085, "beta": 109.49}, "sites": [["Ca", "4i", 0.2306, 0, 0.1894], ["Ca", "4i", 0.4253, 0, 0.628], ["Ni", "4i", 0.4127, 0, 0.0481], ["Zn", "2a", 0, 0, 0], ["Zn", "4i", 0.0978, 0, 0.7523]], "relaxed_in": "r²SCAN", "starting_structure": "a calculated one from the Alexandria database", "slab": {"atoms": 18, "thickness_A": 13.4, "surface_cell": {"a": 3.92, "b": 7.97, "gamma": 75.8}}}, "ground_state": {"method": "r²SCAN", "program": "dft", "energy_above_hull_meV_per_atom": 13, "magnetic_order": "none"}, "notes_on_the_results": {"notes": ["The cut breaks 13.2 Ca–Zn (3.25 Å) and 9.9 Ca–Ca (3.38 to 3.53 Å) bonds per nm², for the two new faces together."]}, "run_times": {"this_property": ["The learned potential PET-OMat, first guess at the structure, which DFT may not use (9 atoms): 12 s on 4 vCPUs (AMD EPYC).", "The learned potential PET-OMat, screening and relaxations of candidate slabs, 3 runs (at most 112 atoms): from 31 s (1 face) to 2.4 min (14 faces) on 16 vCPUs, summing to 3.5 min.", "r²SCAN relaxation in a fixed cell, 3 runs (cell with vacuum): from 20 s (18 atoms, 50 k-points, 4 steps) to 53 s (54 atoms, 18 k-points, 5 steps) on 16 vCPUs, summing to 2.0 min.", "r²SCAN single point, 6 runs: from 20 s (9 atoms, 980 k-points) to 90 s (9 atoms, 1,008 k-points) on 16 vCPUs, summing to 5.2 min.", "Together these used 2.9 vCPU-hours.", "These runs were for 3 cuts of its faces together."]}}